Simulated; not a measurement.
{"property": "adsorption energy", "adsorbate": "O", "adsorbate_name": "oxygen atom", "adsorbate_formula": "O", "surface": "bare tetragonal SrTiO₃(001), SrO-ended", "series": ["Adsorption of single atoms on bare tetragonal SrTiO₃(001), SrO-ended, changing the element", "Adsorption of OHx on bare tetragonal SrTiO₃(001), SrO-ended, changing the number of H", "Adsorption of O on bare TiO₂ and SrTiO₃, changing the form and face"], "definition": "The energy of the slab with one adsorbate, less those of the relaxed clean slab and the free adsorbate, so that a negative one means binding. It has no zero-point, thermal or spin–orbit term.", "method": "Plane-wave PAW DFT, with a dipole correction and Gaussian smearing of 0.01 eV, extrapolated to none. r²SCAN+rVV10 relaxed the slabs at a cutoff of 570 eV with a shifted 2×2 mesh. rev-vdW-DF2, RPBE-D3, HSE06-D3 and ωB97M-V are self-consistent single points on those structures, at 510 eV (570 for ωB97M-V). D3 is the dftd3 library's, with zero damping for RPBE and Becke–Johnson damping for HSE06. The free adsorbate is in a box, at Γ. The DFT code's cutoffs are the middle of a smooth edge, and its single points have its search for lower electronic states. The slab's runs have no spin, and that with the adsorbate was tested for a magnetic state.", "slab": "The slab was cut from the bulk crystal, with 5 planes, of which the lowest 2 are held. Its back is bare and relaxed. Its cell has 24 Sr, 56 O and 16 Ti, and one adsorbate on one side, which is 0.83 per nm².", "search": "The learned potential PET-MAD with D3 proposed poses from 64 starts and 8 further moves. DFT took a few steps in 2 trials, starting with 0 or 2 unpaired electrons, and went on to relax 2. The search didn't look for reactions with the surface or for sites beneath it, which may lie lower. Starts were put in contact, so a barrier may lie between the gas and a structure here.", "known_errors": "Against 25 measured energies of small molecules on bare MgO, TiO₂ and ZnO, r²SCAN+rVV10 passed our check. It missed them by 0.12 eV on average (20% of their mean), always binding too strongly, and changes between like cases by 0.08 eV (23%). The other methods' errors in the energies were 9% in rev-vdW-DF2, 17% in RPBE-D3, 24% in HSE06-D3 and 19% in ωB97M-V. None of those adsorbates was a radical or a reactive fragment, so this case counts as unchecked. In 76 adsorptions of molecules on silicon and, less often, its oxide and nitride, mostly weak ones, the mean differences from our values corrected to CCSD(T) were 8% (0.05 eV) for r²SCAN+rVV10, 10% for rev-vdW-DF2, 12% for ωB97M-V, 15% for RPBE-D3 and 17% for HSE06-D3. In 70 random cases, two searches that were at least as thorough as this one differed by over 0.05 eV in five (by up to 1.2 eV, or about 50%), and in a sixth only one of them found a minimum with the molecule whole. So a lower structure is missed in a few per cent or more. In 25 cases, 1.3 to 2 times the area moved the energy by 0.02 eV on average (1%), and 0.19 at most. In 27 cases on nine crystalline faces, a slab half as thick again moved it by 0.01 eV on average (1%) and 0.08 at most, but on rutile TiO₂(110) the thickness moved it by up to 0.3 eV (12%).", "notes": ["This slab is the plain cut of the crystal's low-temperature form, and leaves out any reconstruction of the real face."], "adsorption_energy_eV": {"r²SCAN+rVV10": -2.99, "rev-vdW-DF2": -3.33, "RPBE-D3": -3.02, "HSE06-D3": -2.84, "ωB97M-V": -2.9}, "the_same_from_half_of_O2_eV": {"r²SCAN+rVV10": -0.16, "rev-vdW-DF2": -0.25, "RPBE-D3": -0.12, "HSE06-D3": -0.13, "ωB97M-V": -0.22}, "in_r²SCAN+rVV10": {"geometry": {"about": "A bond here is a distance within 0.4 Å of the sum of two covalent radii, or 0.3 Å with H.", "binding": "It is bonded to 1 O and 2 Sr of the surface.", "bonds_to_the_surface": {"adsorbate O to surface Sr (which had bonds to 8 O)": {"ang": [2.48, 2.48], "bond_index_ICOBI": [0.15, 0.15]}, "adsorbate O to surface O (which had bonds to 4 Sr and 1 Ti)": {"ang": [1.5], "bond_index_ICOBI": [0.96]}}, "height_of_its_lowest_O_over_the_outermost_O_and_Sr_ang": 1.12, "largest_move_in_the_slab_but_for_H_ang": {"O": 0.3}, "shortest_distance_to_its_periodic_images_ang": 11.0}, "parts_of_the_energy_eV": {"straining_the_slab": 0.55, "joining_the_two_in_those_shapes": -3.54}, "rVV10's_term_within_the_whole_eV": -0.06, "bader_charges_e": {"net_on_the_adsorbate's_atoms": -0.75, "at_its_closest_bonds_before_and_after": {"surface Sr (which had bonds to 8 O)": [1.61, 1.62], "surface O (which had bonds to 4 Sr and 1 Ti)": [-1.39, -0.83]}}, "shift_of_the_vacuum_level_on_adsorption_eV": 0.44, "moments_muB": {"free_adsorbate": 2.0, "clean_slab": 0.0, "slab_with_the_adsorbate": 0.0, "of_which_on_the_adsorbate_by_hirshfeld": 0.0}, "vibrations": {"about": "Harmonic and unscaled. The slab is fixed but for atoms bonded to the adsorbate (unless 6.5 or more times as heavy as their partner), so some modes are partly the slab's. The zero-point change is with all of it fixed. The adsorbed list has only modes with over 12% of their kinetic energy on the adsorbate. Modes against the surface are rough, and those under 100 cm⁻¹ aren't listed.", "adsorbed_per_cm": [855], "change_of_zero_point_energy_on_adsorption_eV": 0.07}, "structure": {"about": "In Å, from the slab's nearest atom, with z along the outward normal.", "cell_ang": [[11.005, 0.0, 0.0], [0.0, 11.005, 0.0], [0.0, 0.0, 25.0]], "adsorbate": ["O -0.85 -0.79 0.95"], "nearest_atoms_of_the_slab": ["O 0.00 0.00 0.00", "Sr -0.23 -2.90 -0.19", "Sr -2.96 -0.19 -0.18", "O -1.62 -1.48 -1.92", "Ti -0.21 -0.18 -2.14", "O -3.07 -3.04 -0.12", "O 1.10 -1.62 -2.03", "Sr -0.21 2.59 -0.26", "O -1.52 1.24 -2.03", "Sr 2.58 -0.19 -0.26"]}}, "orbital_levels_from_the_vacuum_eV": {"about": "A thin slab's edges differ from a thick crystal's, and may be those of either face. An empty level within 1.2 eV of the vacuum is left out.", "r²SCAN+rVV10": {"clean_slab_over_the_whole_zone": {"highest_filled": -4.12, "lowest_empty": -1.72}, "free_adsorbate": {"highest_filled": -7.89, "lowest_empty": -5.43}, "clean_slab_on_the_mesh": {"highest_filled": -4.13, "lowest_empty": -1.39}, "with_the_adsorbate_on_the_mesh": {"highest_filled": -3.98, "lowest_empty": -1.82, "shares_of_those_on_the_adsorbate": [0.57, 0.0]}}, "HSE06": {"clean_slab_over_the_whole_zone": {"highest_filled": -4.76, "lowest_empty": -1.23}, "free_adsorbate": {"highest_filled": -9.06, "lowest_empty": -4.72}, "with_the_adsorbate_on_the_mesh": {"highest_filled": -4.78, "lowest_empty": -1.33, "shares_of_those_on_the_adsorbate": [0.55, 0.0]}}}, "runs_below": "They are those on the slab with its adsorbate, and any that ran out of memory. The references' had like inputs, and are left out with their warnings. The first steps were stopped after six on purpose, which the DFT code can call a failure.", "run_times": ["search for poses with the learned potential PET-MAD-S 1.6.0 and D3 (97 atoms): 502 s on 16 vCPUs (Intel Xeon).", "r²SCAN+rVV10 first steps from several poses in the DFT code (97 atoms): 646 s on 8 vCPUs (AMD EPYC).", "r²SCAN+rVV10 relaxation (97 atoms): 173 s on 8 vCPUs (AMD EPYC).", "r²SCAN+rVV10 forces at displaced structures, for vibrations, in the DFT code (97 atoms): 886 s on 8 vCPUs (AMD EPYC).", "r²SCAN+rVV10 single point (97 atoms): 375 s on 16 vCPUs (AMD EPYC).", "rev-vdW-DF2 and RPBE single points (97 atoms): 95 s on 8 vCPUs (Intel Xeon).", "HSE06 single point (97 atoms): 31 s on one H200.", "ωB97M-V single point (97 atoms): 52 s on one H200."]}